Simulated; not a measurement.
{"formula": "Rb3Nd2DySe6", "space_group": "C2/m", "property": "relaxed structure and formation energy", "method": {"name": "r²SCAN+rVV10", "program": "our DFT code"}, "notes": ["A learned potential took the relaxation's first steps, and DFT finished it. No distortion of lower symmetry was looked for, except any that an order of spins or orbitals brings, so the crystal may be unstable against one.", "The hull is built from a list of measured and predicted phases of these elements, in the same method. Most of those were relaxed by a learned potential and then loosely by DFT, which in a few left the potential's cell as it was.", "A label such as Rb1 counts that element's sites, in the structure's order.", "The formation energy is relative to bcc Rb, double hcp Nd, hcp Dy (taken without spin, though weak 5d moments would lower that metal by about 20 meV per atom in r²SCAN with 4f frozen) and trigonal Se.", "Our list of phases has no other structure of this formula, so none was compared.", "Nd and Dy are calculated as trivalent, with their 4f electrons held in the core, so those moments and levels are left out. Their PAW files are pslibrary's, regenerated with an added f projector that was set by agreement with VASP.", "Holding 4f in the core leaves false steps in formation energy from one lanthanide to the next. The energy above the hull mostly cancels these steps. A frozen 4f shell overstates the lanthanides' contraction. In our r²SCAN tests against measured cells, insulators' volumes were typically 2% too large with Pr or Nd and 1 to 2% too small with Dy to Tm, against 0.5% too large with Y, La or Lu.", "The gap in r²SCAN+rVV10 is usually too narrow, but the 4f levels that are left out, above all Pr's and Tb's, can really lie inside a wide gap, and make the real one narrower still."], "values": {"formation_energy_eV_per_atom": -2.027, "energy_above_hull_meV_per_atom": 3, "band_gap_eV": 2.18, "gap_is_direct": false, "least_direct_gap_eV": 2.58, "density_g_per_cm3": 5.2, "volume_Å3_per_atom": 31.46, "magnetic_order_without_4f_moments": "none", "dimensions_of_bonding": 3, "is_polar": false, "nearest_neighbours_Å": {"Dy–Se": 2.89, "Nd–Se": 2.97, "Rb–Se": 3.4}, "neighbours": {"Rb1": "6 Se (4 at 3.40 and 2 at 3.46 Å) [RbSe₆ octahedron, angles 76 to 104°]", "Rb2": "6 Se (2 at 3.40, 2 at 3.41 and 2 at 3.45 Å) [RbSe₆ octahedron, angles 76 to 103°]", "Nd": "6 Se at 2.97 Å [NdSe₆ octahedron, angles 84 to 94°]", "Dy": "6 Se at 2.89 Å [DySe₆ octahedron]", "Se1": "1 Dy at 2.89 Å, 2 Nd at 2.97 Å and 3 Rb (2 at 3.41 and 1 at 3.46 Å)", "Se2": "1 Dy at 2.89 Å, 2 Nd at 2.97 Å and 3 Rb (2 at 3.40 and 1 at 3.45 Å)"}, "lowest_mixture_of_other_formulas": [{"formula": "RbNdSe2", "space_group": "R-3m", "share_of_atoms": 0.667, "formation_energy_eV_per_atom": -2.024, "structure_is_from": "the Materials Project"}, {"formula": "RbDySe2", "space_group": "R-3m", "share_of_atoms": 0.333, "formation_energy_eV_per_atom": -2.041, "structure_is_by_analogy": true}], "energy_above_that_mixture_meV_per_atom": 3}, "structure": {"cell": {"a": 7.425, "b": 12.861, "c": 8.286, "beta": 107.39}, "sites": [["Rb", "2a", 0, 0, 0], ["Rb", "4g", 0, 0.3315, 0], ["Nd", "4h", 0, 0.1664, 0.5], ["Dy", "2d", 0, 0.5, 0.5], ["Se", "4i", 0.2424, 0, 0.7019], ["Se", "8j", 0.2295, 0.3375, 0.7012]], "relaxed_in": "r²SCAN+rVV10", "before_relaxation": {"source": "a calculated one from the Alexandria database", "space_group": "C2/m", "cell": {"a": 7.506, "b": 13, "c": 8.4, "beta": 107.34}, "sites": [["Rb", "2a", 0, 0, 0], ["Rb", "4g", 0, 0.3319, 0], ["Nd", "4h", 0, 0.1665, 0.5], ["Dy", "2d", 0, 0.5, 0.5], ["Se", "4i", 0.2411, 0, 0.6993], ["Se", "8j", 0.2291, 0.3372, 0.6989]]}}, "notes_on_the_results": {"notes": ["Through its 6 Se, Nd shares edges with 3 Nd and 3 Dy. Through its 6 Se, Dy shares edges with 6 Nd. That count leaves out Rb.", "No moments survive from a start with parallel spins.", "The band gap is indirect, from Γ to the zone-boundary point k = (0, 1, 0). The least direct gap lies at a point near k = (0.5, 0.39, −0.47). Here k is in the reciprocal axes of the conventional cell."], "on_the_method": {"known_error": "On compounds with a large volume per atom in our tests, it missed measured formation enthalpies by 0.06 eV per atom and volumes by 1.7% on average. Its competing phases and elements may have used any of our builds. Put on one zero, their energies agreed within 0.13 meV per atom in nine of ten, but about one magnetic run in fifty ended in another state."}}, "run_times": {"relaxation_and_ground_state": ["The learned potential PET-OMat, first guess at the structure, which DFT may not use (12 atoms): 10 s on 4 vCPUs (AMD EPYC).", "Our DFT code, r²SCAN+rVV10 single point (12 atoms, 3×3×3 k-mesh, spin-polarised): 50 s on 4 vCPUs (Intel Xeon).", "Our DFT code, r²SCAN+rVV10 single point (12 atoms, 100 k-points): 13 s on 16 vCPUs (Intel Xeon).", "Our DFT code, r²SCAN+rVV10 relaxation (12 atoms, 3×3×3 k-mesh, 5 steps): 16 s on 16 vCPUs (Intel Xeon).", "Our DFT code, r²SCAN+rVV10 single point with band energies, 3 runs (12 atoms, 3×3×3 k-mesh): from 10 s (bands at 51 k-points) to 12 s (bands at 77 k-points) on 16 vCPUs (Intel Xeon), summing to 33 s.", "Together these used 21 vCPU-minutes."]}}